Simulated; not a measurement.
{"formula": "Ce4As3", "space_group": "I-43d", "property": "orbital make-up of the electronic states", "method": {"name": "r²SCAN+rVV10, with Löwdin's projections of the states", "program": "our DFT code", "known_error": "In our tests on 61 crystals, our DFT code and VASP agreed within 0.05 eV on a centre and 1 point on a share nine times in ten, but another choice of orbitals often changes a share by 10 to 60% of itself, and typically moves a centre by 0.1 eV, or by 0.3 for an early metal's d and 0.7 for a metal's p."}, "notes": ["Our DFT code projects the states on free atoms' orbitals, made orthogonal by Löwdin's method, and our own script averages over energy, so counts and shares are approximate.", "A shell's centre is the mean energy of the middle 80% of its filled states, over all its element's atoms, and its marks are the means around their 10% and 90% points. Its count includes its share of the bonds, so a formally empty shell has one too.", "Energies are from the Fermi level, and states are counted down to −12 eV, or −17 for Ce 5d, As 4s and As 4p. A shell may have gaps between its marks, so its centre is a mean and needn't be a level. Weight in a distant band can pull a mark far out, and the centre too.", "Densities of states are of both spins, and are converged to about 5%, except beside narrow peaks and in dips. Those at the Fermi level are averaged over about 0.1 eV, so beside a steep edge they take in its tail.", "The rest of the states lies in shells that aren't named, such as most elements' outer s, or in no orbital, as between the atoms. Most metals' empty p shells aren't projected on, so their neighbours' counts and shares take in part of that weight.", "The d shell of Ce is wide enough to take in part of the neighbours' states, so its weight in the filled states and at the Fermi level can be too high.", "These states are calculated without spin–orbit coupling, which would split Ce 4f.", "The remaining notes are on the crystal's structure and ground state.", "r²SCAN leaves the 4f electron of trivalent Ce at the Fermi level, which can make an insulator a metal. A partly filled 4f shell has several states in r²SCAN, and a calculation can end in one that is up to 0.1 eV per atom above the lowest.", "r²SCAN+rVV10 can give a metal moments that are too large, or that the real one lacks, and can choose the wrong order."], "caution": "The crystal's structure or ground state is in some doubt; see the notes after the results.", "values": {"filled_shells": {"Ce 5d": {"electrons_per_atom": 2.1, "centre_eV": null, "lower_mark_eV": null, "upper_mark_eV": -0.4}, "Ce 4f": {"electrons_per_atom": 1.2, "centre_eV": -0.52, "lower_mark_eV": -1.8, "upper_mark_eV": -0.2}, "As 4s": {"electrons_per_atom": 1.5, "centre_eV": -10.77, "lower_mark_eV": -11.0, "upper_mark_eV": -10.5}, "As 4p": {"electrons_per_atom": 3.7, "centre_eV": -2.87, "lower_mark_eV": -3.9, "upper_mark_eV": -2.1}}, "states_at_the_fermi_level_per_eV_per_atom": 0.5, "mean_states_per_eV_per_atom_in_ranges_from_the_fermi_level": {"−1.5 to 0 eV": 0.67, "−0.3 to 0 eV": 0.69, "0 to 0.3 eV": 1.22, "0 to 1.5 eV": 3.02}, "shares_at_the_fermi_level_percent": {"Ce 5d": 66, "Ce 4f": 25, "As 4p": 4, "As 4s": 1, "the rest": 4}, "states_at_the_fermi_level_per_eV_per_atom_of_its_element": {"Ce 5d": 0.57, "Ce 4f": 0.22, "As 4s": 0.006, "As 4p": 0.048}}, "structure": {"cell": {"a": 9.064}, "sites": [["Ce", "16c", 0.0688, 0.0688, 0.0688], ["As", "12a", 0.375, 0, 0.25]], "relaxed_in": "r²SCAN+rVV10", "starting_structure": "a calculated one from the Materials Project"}, "ground_state": {"method": "r²SCAN+rVV10", "program": "our DFT code", "energy_above_hull_meV_per_atom": 19, "magnetic_order": "ferromagnetic", "kind_of_order_is_decided_in_this_method": false}, "notes_on_the_results": {"notes": ["Part of Ce 5d lies far down, among the s bands, which pull its lower mark down to −7.6 eV, and can pull its centre too, which comes out at −2.51 eV, so neither is given as a value.", "Within 1.5 eV of the Fermi level the density of states, per eV and atom and averaged over about 0.1 eV, is highest (9.26) at the upper end of that range. Unaveraged, it is under 0.002, as in a gap or a very light band, from about −1.49 to −1.24 eV.", "The remaining notes are on the crystal's structure and ground state.", "The magnetic order is undecided, since the states that were compared may fill their orbitals differently."]}, "run_times": {"this_property": ["Our DFT code, r²SCAN+rVV10 single point with density of states (14 atoms, 6×6×6 k-mesh, 10×10×10 k-mesh for the density of states, spin-polarised): 4.4 min on 16 vCPUs (AMD EPYC)."]}}